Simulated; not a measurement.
{"step": "MoCl4* + Si* → MoCl3* + SiCl*", "face": "tetragonal MoSi₂(112)", "about": "Part of a network of reactions for the thermal atomic layer deposition of MoSi2 on itself. The slab was cut from the crystal at rev-vdW-DF2's lattice (a = 3.215, c = 7.867 Å), and is 8.3 Å thick, with its lowest 57% of atoms held and Si outermost. In rev-vdW-DF2 it had the lowest surface energy of 19 endings of 9 low-index faces that aren't polar, each in its smallest cell, at chemical potentials midway between those of the film's equilibria with its two neighbouring solids. In rev-vdW-DF2's tests of this slab with Cl, CO and an adatom, a finer k-mesh than the energies' moved an energy of adsorption by up to 0.02 eV (1.8%), a wider cell (where the site was the same) by 0.03 eV (2.3%), and more held layers by 0.09 eV (7.4%), where the percentages are of those energies' mean size. Its outer atoms shift off their symmetric places, in patterns that lie within 0.02 eV a cell of one another. The film is taken to be this form of the crystal, though it may grow in another, or be amorphous.", "method": "Plane-wave PAW DFT in our DFT code. rev-vdW-DF2 made the structures and vibrations, from starts that learned potentials proposed, and r²SCAN+rVV10, optB88-vdW and RPBE are single points on those structures. optB88-vdW is close kin to rev-vdW-DF2, so their agreement shows little, and RPBE has no dispersion, so it binds large fragments too weakly. A star marks what is adsorbed. Each fragment is alone in its cell on a clean face, where a film that grows is crowded and rough. Energies are electronic, with no zero-point energy unless they say so. The slab is Mo24Si60, with its lowest 48 atoms held, in a cell of 1.24 nm² by 25 Å, with a dipole correction. Its k-mesh is 2×2 shifted for structures and 3×3 for energies, which are extrapolated from a Gaussian smearing of 0.2 eV. Each energy had a search for lower electronic states. rev-vdW-DF2's also tested for a magnet, and the other methods have spin only where it found one. Wavenumbers are with the slab held still, so by the reduced mass the stretch of a bond to one of its atoms is too low, by up to about half where that atom is much the lighter. Reactants and products are each at their lowest found, and apart, from runs that aren't among those timed here. For a metal complex that any cycle doses, a whole silane, H2, O2, O3 and N2O, that is only among the forms in which it lands from the gas. Atoms count as bonded within 1.22 times the sum of their covalent radii plus 0.1 Å, and hollows of different stacking aren't told apart.", "search": "The learned potential PET-MAD began 18 scans and 40 guesses with the bonds half made, and refined the lowest, which it also tried at 24 other places. Another learned potential climbed from 32 copies of the lowest tops. DFT tried 3 of the lowest paths, and a lower one may exist. Moves between sites and conformers are taken to be faster than the step. One calculator jumped between all these structures, which is the likely cause of any warning on its trajectory's energy.", "known_errors": ["Against 15 barriers of small molecules on Ru, Rh, Ir and NiAl, derived from measurements (three are those of functionals that match molecular beams, one of them RPBE), the mean absolute error was 0.41 eV (46% of the mean size) in rev-vdW-DF2, 0.50 (55%) in r²SCAN+rVV10, 0.35 (39%) in optB88-vdW and 0.16 (18%) in RPBE. On average rev-vdW-DF2 put the 7 from the gas 0.56 eV (77%) too low, the 5 splittings on the surface 0.29 eV (31%) too low and the 3 recombinations 0.28 eV (22%) too high. In rev-vdW-DF2, 29 differences between them of over 0.2 eV (0.87 on average) were 58% off, and 86% had the right sign. So rev-vdW-DF2 missed our pass mark (0.2 eV and 25%, with differences under 50% off and 85% right in sign). RPBE met it. Trends between faces are barely tested. No measured case had a halogen, a precursor or a large ligand, or was on Mo or a silicide.", "In all 26 whole reactions that were checked against tabulated enthalpies (of metal halides, carbonyls and RuO₄), all four methods put the way from the gaseous precursor to the film too far uphill, by a mean 1.6 to 1.9 eV a molecule (47% to 57% of the mean size). Their spread doesn't show this error, and how it's shared among the steps is unknown.", "A random 162 steps were searched again on PET-MAD alone, about three times as hard and from another seed. In rev-vdW-DF2 its top was over 0.1 eV lower (about 14% of a typical barrier) in 24, and that much higher in 11. Only 10 of the lower ones were converged saddles that lead to the products, and those were at most 0.5 eV lower.", "As a test of the program alone, VASP made r²SCAN+rVV10 single points on the same structures for 1099 steps of smaller fragments without spin. Its barriers differed from our DFT code's by a mean 0.004 eV (0.6% of their mean size), and by at most 0.03."], "outcome": "The top is a saddle that was converged on DFT's forces, with a negative curvature along its mode. DFT relaxations from its two sides gave the structures before and after it. Those could stop at 0.05 eV/Å, so either may be a shelf and no true minimum.", "reaction_energy_eV": {"rev-vdW-DF2": -1.53, "r²SCAN+rVV10": -1.62, "optB88-vdW": -1.38, "RPBE": -1.67, "range": "0.29 eV, 19% of their mean size (0.24 eV without RPBE)", "signs": "agree"}, "in_rev-vdW-DF2": {"apart": {"MoCl4*": "Mo to 1 Mo and 2 Si; Cl to 1 Si (×3)", "Si*": "Si to 1 Mo and 4 Si", "MoCl3*": "Mo to 2 Mo and 5 Si; Cl to 1 Si (×3)", "SiCl*": "Si to 1 Mo and 4 Si"}, "along_the_path": {"before": {"eV_against_the_top_on_the_structures_mesh": -0.75, "parting_Mo1–Cl3_Å": 2.32, "forming_Cl3–Si6_Å": 3.55, "bonded": "Mo to 1 Mo and 2 Si; Cl to 1 Si (×2); Si to 2 Mo and 4 Si"}, "top": {"eV_against_the_top_on_the_structures_mesh": 0.0, "parting_Mo1–Cl3_Å": 2.76, "forming_Cl3–Si6_Å": 2.32, "bonded": "Mo to 1 Mo and 3 Si; Cl to 1 Si (×2); Si to 3 Si"}, "after": {"eV_against_the_top_on_the_structures_mesh": -0.48, "parting_Mo1–Cl3_Å": 4.17, "forming_Cl3–Si6_Å": 2.08, "bonded": "Mo to 1 Mo and 3 Si; Cl to 1 Si (×2); Si to 3 Si"}}, "at_the_top": {"bonds_to_the_slab_Å": {"Mo1–Si(s)": [2.45, 2.56, 3.04], "Mo1–Mo(s)": [2.62], "Cl2–Si(s)": [2.36], "Cl5–Si(s)": [2.21], "Si6–Si(s)": [2.41, 2.42, 2.42]}, "own_bonds_Å": {"Mo1–Cl2": 2.5, "Mo1–Cl3": 2.76, "Mo1–Cl4": 2.39, "Mo1–Cl5": 2.67, "Cl3–Si6": 2.32}, "bader_charge_e": -0.95, "bader_charges_e": {"Mo1": 0.97, "Cl2": -0.59, "Cl3": -0.62, "Cl4": -0.52, "Cl5": -0.66, "Si6": 0.47}, "work_function_eV": {"clean": 4.58, "with_it": 5.25}, "d_band_centre_of_the_bonded_atoms_when_clean_eV": -0.28, "largest_move_of_a_slab_atom_Å": 1.17, "wavenumbers_cm-1": "71i 52 60 74 91 124 127 138 158 165 178 205 211 254 270 290 292 302", "structure_Å": "Mo1 0.00 0.00 1.38; Cl2 0.39 -2.36 2.09; Cl3 -0.97 2.28 2.60; Cl4 1.69 0.39 3.03; Cl5 -2.41 -0.75 2.27; Si6 -0.98 4.12 1.19; Mo(s) -0.73 0.16 -1.13; Si(s) 1.71 -0.83 -0.33; Si(s) -2.51 -1.13 0.09; Si(s) 1.25 1.65 0.08; Si(s) -2.56 5.74 0.32; Si(s) -1.62 2.53 -0.51; Si(s) 1.01 5.09 0.23"}}, "doubts": ["Some of these results are doubtful; see the notes after them."], "notes_on_the_results": {"doubts": ["SiCl* moves distant atoms of the slab by up to 0.44 Å, so its energy may include a change of the face itself.", "The top moves distant atoms of the slab by up to 1.01 Å, so its energy may include a change of the face itself."]}, "run_times": ["a search for a fragment's poses with the learned potential PET-MAD (89 atoms): 1,670 s on 16 vCPUs (AMD EPYC).", "a search for a step's saddles with the learned potential PET-MAD (90 atoms): 2,106 s on 16 vCPUs (AMD EPYC).", "rev-vdW-DF2 search for a saddle and its ends in our DFT code, with the learned potential PET-MAD choosing the steps, 2 runs (90 atoms): 732 to 3,484 s each on 16 vCPUs (AMD EPYC).", "rev-vdW-DF2 relaxation of a slab in our DFT code (84 atoms): 23 s on 16 vCPUs (AMD EPYC).", "rev-vdW-DF2 single point on a slab in our DFT code, with a search for lower electronic states, 3 runs (84 to 90 atoms): 16 to 269 s each on 16 vCPUs (AMD EPYC).", "r²SCAN+rVV10 single point on a slab in our DFT code, with a search for lower electronic states, 2 runs (84 to 90 atoms): 92 to 129 s each on 16 vCPUs (AMD EPYC).", "optB88-vdW single point on a slab in our DFT code, with a search for lower electronic states, 2 runs (84 to 90 atoms): 29 to 56 s each on 16 vCPUs (AMD EPYC).", "RPBE single point on a slab in our DFT code, with a search for lower electronic states, 2 runs (84 to 90 atoms): 41 to 46 s each on 16 vCPUs (AMD EPYC).", "searches for saddles and their ends with a learned potential, and not DFT (90 atoms): 29 s on one shared H100.", "rev-vdW-DF2 force constants of an adsorbate by finite differences in our DFT code (90 atoms): 492 s on 16 vCPUs (AMD EPYC)."]}